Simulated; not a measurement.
{"formula": "Ac4Bi2N2S", "space_group": "C2/m", "property": "electric field gradients and quadrupole couplings", "method": {"name": "r²SCAN+rVV10", "program": "dft", "known_error": "In our tests on 74 crystals, 83 quadrupole couplings of various elements lay typically 10% from the measured ones, and within 25% four times in five, though small ones can be far off."}, "notes": ["The gradients are for atoms at rest. Vzz is the tensor's principal value of largest size. A coupling is the size of eQVzz/h, for the isotope's tabulated quadrupole moment Q (Stone, IAEA, INDC(NDS)-0833, 2021, and for Bi arXiv:2503.19488). A site's number counts its element's sites in the structure's order. The gradients are calculated with harder PAW data than usual, which can change the gradients at elements other than Bi by about a tenth.", "Spin–orbit coupling is left out, which can move the gradients at and beside Bi. In our tests it moved some heavy elements' by next to nothing, and Bi's in Bi₂Se₃ by over half."], "caution": "The crystal's structure or ground state is in some doubt; see the notes after the results.", "structure": {"cell": {"a": 15.419, "b": 4.548, "c": 8.316, "beta": 110.47}, "sites": [["Bi", "4i", 0.1087, 0, 0.5435], ["Ac", "4i", 0.2142, 0, 0.1491], ["Ac", "4i", 0.4777, 0, 0.2193], ["N", "4i", 0.328, 0, 0.0038], ["S", "2a", 0, 0, 0]], "relaxed_in": "r²SCAN+rVV10", "starting_structure": "a calculated one from the Alexandria database"}, "values": {"sites": {"Bi": {"Vzz_1e21_V_per_m2": 109, "asymmetry": 0.04, "Vzz_axis": "towards a neighbouring Bi", "isotope": "209Bi", "quadrupole_coupling_size_MHz": 1115, "highest_NQR_line_MHz": 186}, "Ac1": {"Vzz_1e21_V_per_m2": 26.3, "asymmetry": 0.47}, "Ac2": {"Vzz_1e21_V_per_m2": 26.5, "asymmetry": 0.71}, "N": {"Vzz_1e21_V_per_m2": -1.53, "asymmetry": 0.65, "isotope": "14N", "quadrupole_coupling_size_MHz": 0.759, "highest_NQR_line_MHz": 0.693}, "S": {"Vzz_1e21_V_per_m2": -0.98, "asymmetry": 0.28, "isotope": "33S", "quadrupole_coupling_size_MHz": 1.64, "highest_NQR_line_MHz": 0.829}}}, "ground_state": {"method": "r²SCAN+rVV10", "program": "dft", "energy_above_hull_meV_per_atom": 17, "magnetic_order": "none"}, "notes_on_the_results": {"notes": ["By Löwdin's projections, Bi's p orbital along the axis of Vzz holds 0.88 electrons, and the two across it 1.33 each on average. These counts move charge from anions to cations, so they compare only between sites with like neighbours, and to about 0.03 electron. In our tests such counts followed large changes of a gradient, but not always those of about 10%.", "At Ac1, Ac2, N and S, a coarser mesh of k-points may change the gradient by up to a quarter, or by 0.04 × 10²¹ V/m² where it is small.", "The remaining notes are on the crystal's structure and ground state.", "The ground state's bands, in r²SCAN+rVV10, touch or overlap only slightly, and that functional can close a real gap."]}, "run_times": {"this_property": ["r²SCAN+rVV10 single point with electric field gradients, 2 runs (9 atoms, 800 eV cutoff): 87 s (784 k-points) and 1.9 min (1,600 k-points) on 16 vCPUs (Intel Xeon).", "r²SCAN+rVV10 single point (9 atoms, 384 k-points): 42 s on 16 vCPUs (Intel Xeon).", "Together these used 65 vCPU-minutes."]}}